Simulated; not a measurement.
{"formula": "LaPSe4", "space_group": "P2_1/m", "property": "one free layer's structure and bands, and the energy to peel it off the crystal", "method": {"name": "r²SCAN+rVV10, with HSE06 for the gap that is marked so", "program": "dft", "known_error": "In our tests its exfoliation energies lay within the wide scatter of measurements for three crystals and 35% under the one measurement for a fourth, the gaps of 11 monolayers were on average a fifth narrower than tunnelling spectra give on a substrate (which itself narrows them), and the ionisation energies of three dichalcogenides were within 0.15 eV of the usual values on a substrate, so that with the narrow gaps their affinities came out 0.4 to 0.6 eV too large, while wide-gap BN's ionisation energy was 1.5 eV too small. Those tests were all without HSE06."}, "notes": ["X lies along the layer's a, and Y along its b.", "The layer's values leave out spin–orbit coupling.", "The shortest contact between the crystal's layers is Se–Se.", "The layer was relaxed with about 14 Å of vacuum between its images, keeping its symmetry, and wasn't tested for distortions or unstable vibrations. Its cell is converged to about 0.3% by its stress, with any steps made between relaxations in fixed cells.", "The space group and the ground state are the bulk crystal's, as are the sizes of the errors in the later notes, though their warnings about the method hold for the layer too.", "The remaining notes are on the crystal's structure and ground state.", "The gap in r²SCAN+rVV10 is typically 20 to 30% too narrow, by our tests."], "caution": "Some of these results are doubtful; see the notes after them.", "structure": {"free_layer": {"layer_group_in_its_standard_setting": "p2_1/m11", "cell": {"a": 6.818, "b": 6.782, "gamma": 90.0}, "columns": ["element", "x", "y", "height_Å"], "atoms": [["La", 0.25, 0.7848, -0.44], ["La", 0.75, 0.2152, 0.44], ["P", 0.25, 0.2796, -1.646], ["P", 0.75, 0.7204, 1.646], ["Se", 0.25, 0.5365, -2.912], ["Se", 0.5041, 0.0838, -1.994], ["Se", 0.9959, 0.0838, -1.994], ["Se", 0.75, 0.6465, -0.541], ["Se", 0.25, 0.3535, 0.541], ["Se", 0.0041, 0.9162, 1.994], ["Se", 0.4959, 0.9162, 1.994], ["Se", 0.75, 0.4635, 2.912]], "relaxed_in": "r²SCAN+rVV10"}, "bulk_crystal": {"cell": {"a": 6.877, "b": 6.819, "c": 7.355, "beta": 93.87}, "sites": [["La", "2e", 0.2149, 0.25, 0.435], ["P", "2e", 0.705, 0.25, 0.2842], ["Se", "2e", 0.4435, 0.25, 0.1047], ["Se", "2e", 0.6469, 0.25, 0.5808], ["Se", "4f", 0.1039, 0.0037, 0.7639]], "relaxed_in": "r²SCAN+rVV10", "starting_structure": "a calculated one from the Open Quantum Materials Database"}}, "values": {"exfoliation_energy_meV_per_Å2": 14.6, "exfoliation_energy_meV_per_atom": 57, "layer_band_gap_eV": 1.87, "layer_gap_is_direct": true, "layer_valence_top_at": "Y", "layer_conduction_bottom_at": "Y", "layer_band_gap_hse06_eV": 2.44, "layer_ionisation_energy_eV": 6.29, "layer_electron_affinity_eV": 4.42, "layer_magnetic_order": "none", "layer_thickness_between_outermost_nuclei_Å": 5.82, "layer_strain_when_freed_percent": {"least": -1.4, "greatest": 0.0}, "layer_spacing_in_the_crystal_Å": 7.34, "shortest_contact_between_layers_Å": 3.71}, "ground_state": {"method": "r²SCAN+rVV10", "program": "dft", "energy_above_hull_meV_per_atom": 37, "magnetic_order": "none"}, "notes_on_the_results": {"notes": ["Where the edges lie is less sure than the gap, since other valleys may come close.", "In HSE06, by the DFT code, at the same positions and without spin–orbit coupling, the layer's gap is 2.44 eV, direct or nearly so. The crystal's gap in HSE06 is 2.11 eV.", "The remaining notes are on the crystal's structure and ground state.", "The crystal's relaxation began in space group P-1 with 12 atoms in the primitive cell, and ended within 0.03 Å of the higher symmetry of space group P2_1/m.", "The crystal lies 37 meV per atom above another structure of this formula, one built by analogy with a form of LaPS₄, in space group I4_1/acd."]}, "run_times": {"this_property": ["r²SCAN+rVV10 single point, 12 runs (12 atoms, 4×4×4 k-mesh): 8 to 15 s each on 16 vCPUs (AMD EPYC), summing to 2.0 min.", "r²SCAN+rVV10 single point, 2 runs (12 atoms, 16 k-points, cell with vacuum): 19 to 26 s each on 4 vCPUs (AMD EPYC).", "r²SCAN+rVV10 relaxation in a fixed cell, 4 runs (12 atoms, 16 k-points, cell with vacuum): from 12 s (5 steps) to 16 s (6 steps) on 16 vCPUs (AMD EPYC), summing to 57 s.", "r²SCAN+rVV10 single point with band energies, 2 runs (12 atoms, 16 k-points, cell with vacuum): 15 s (bands at 12 k-points) and 21 s (bands at 48 k-points) on 16 vCPUs (AMD EPYC).", "HSE06 single point with band energies (12 atoms, 9 k-points, bands at 3 k-points, cell with vacuum): 23 s on 32 vCPUs (AMD EPYC).", "HSE06 single point with band energies (12 atoms, 36 k-points, bands at 5 k-points): 42 s on 16 vCPUs (Intel Xeon).", "Together these used 83 vCPU-minutes."]}}